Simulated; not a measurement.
{"formula": "Hf2Rh2SbAs", "space_group": "Pm", "property": "spin–orbit splittings at the band edges", "method": {"name": "r²SCAN with spin–orbit coupling", "program": "dft", "known_error": "In our tests on 11 semiconductors with no atom heavier than tellurium, r²SCAN's split-off energies were typically 5% under the measured ones (in Carrier and Wei, arXiv:cond-mat/0403409), while its gaps are usually too narrow, and its spin splittings have had only one test against measurement (Sakano et al., arXiv:1205.3005)."}, "notes": ["The bands, and so the gap, were made self-consistent with spin–orbit coupling, with no atom moved.", "Coordinates of k are in the reciprocal axes of the conventional cell."], "caution": "The crystal's structure or ground state is in some doubt; see the notes after the results.", "structure": {"cell": {"a": 10.668, "b": 4.356, "c": 10.671, "beta": 109.49}, "sites": [["Hf", "1a", 0, 0, 0], ["Hf", "1a", 0.2431, 0, 0.7516], ["Hf", "1a", 0.4938, 0, 0.4886], ["Hf", "1a", 0.7483, 0, 0.247], ["Hf", "1b", 0.1208, 0.5, 0.3655], ["Hf", "1b", 0.3688, 0.5, 0.1232], ["Hf", "1b", 0.6267, 0.5, 0.8769], ["Hf", "1b", 0.869, 0.5, 0.6212], ["Rh", "1a", 0.2441, 0, 0.9992], ["Rh", "1a", 0.4968, 0, 0.7473], ["Rh", "1a", 0.7417, 0, 0.4922], ["Rh", "1a", 0.9974, 0, 0.2436], ["Rh", "1b", 0.1198, 0.5, 0.6255], ["Rh", "1b", 0.3693, 0.5, 0.3664], ["Rh", "1b", 0.6256, 0.5, 0.1268], ["Rh", "1b", 0.877, 0.5, 0.8765], ["Sb", "1a", 0.4968, 0, 0.9988], ["Sb", "1a", 0.7471, 0, 0.747], ["Sb", "1a", 0.9963, 0, 0.4962], ["Sb", "1b", 0.3708, 0.5, 0.6214], ["As", "1a", 0.2454, 0, 0.2452], ["As", "1b", 0.1211, 0.5, 0.8738], ["As", "1b", 0.6204, 0.5, 0.3701], ["As", "1b", 0.8731, 0.5, 0.1223]], "relaxed_in": "r²SCAN", "starting_structure": "a calculated one from the Open Quantum Materials Database"}, "values": {"r²SCAN_gap_without_the_coupling_eV": 1.08, "r²SCAN_gap_with_the_coupling_eV": 1.06, "valence_top_at": "near k = (0.04, 0, −0.04)", "conduction_bottom_at": "Γ", "valence_split_off_energy_eV": 0.056, "valence_spin_splitting_meV": 13, "valence_spin_splitting_coefficient_α_eV_Å": 0.21, "conduction_spin_splitting_meV": 0, "conduction_spin_splitting_coefficient_α_eV_Å": "under 0.05"}, "ground_state": {"method": "r²SCAN", "program": "dft", "energy_above_hull_meV_per_atom": 17, "magnetic_order": "none"}, "notes_on_the_results": {"notes": ["Without the coupling, the valence edge at Γ has three levels within 9.4 meV. With it, the second pair of levels there lies 6.7 meV lower than the first, and the third 60 meV lower. That fits one threefold level which the crystal field has split, with a split-off energy of 56 meV, though the levels' orbitals weren't examined.", "Without the coupling, the conduction edge isn't a threefold level that lies clear of the other bands, so it gets no split-off energy.", "Spins at the valence edge: the band's two branches lie 13 meV apart. The edge lies 0.030 Å⁻¹ from Γ, where time reversal makes them meet, and 1.6 meV higher than the band there. Near Γ they part by 2αk, with a linear coefficient α of 0.21 eV Å along [2 0 −3], 0.11 along [0 1 0], and next to nothing at right angles to both. The spins circle round the point at right angles to k, in Rashba's pattern. Their component along any one axis makes up at most 71% of their squared length, with each direction of k weighted by its splitting squared. Rashba's pattern makes up 86% of the spins' squared length, with the same weights.", "Spins at the conduction edge: the band's two branches lie within 1 meV of each other. Near Γ they have no splitting that is linear in k, or one with a coefficient under 0.05 eV Å. The fit gives about 0.029, which is too small to be resolved here.", "The remaining notes are on the crystal's structure and ground state.", "Without spin–orbit coupling, a narrow gap in r²SCAN of a compound of Sb, Te, Hg or Tl can be too wide as well as too narrow."]}, "run_times": {"this_property": ["r²SCAN+SOC single point with band energies (24 atoms, 24 k-points, with a search for the band edges over many further k-points): 10 min on 16 vCPUs (Intel Xeon)."]}}